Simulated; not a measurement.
{"formula": "In3PO4", "space_group": "P6_3", "property": "refractive index and optical absorption", "method": {"name": "r²SCAN by independent particles, moved to HSE06's gap, without excitons, local fields, phonons or spin–orbit coupling", "program": "dft", "known_error": "In our tests on 54 crystals with direct gaps over 1.2 eV, it missed the refractive index measured below the gap by 3% on average, while Abbe numbers were about a quarter too high, and absorption near the edge was often only half the measured."}, "notes": ["Local fields, which are strong in a molecule or a molecular ion, would lower the index most along its bonds, and can halve the birefringence.", "The onsets share the error of HSE06's gap. In our tests on 31 oxides and halides of Zn, Cd, Ga, In, Ge, Sn or Sb, HSE06's gap was nearly always narrower than the measured one, by 0.55 eV on average.", "The remaining notes are on the crystal's structure and ground state.", "The gap of an oxide of Zn, Cd, In or tetravalent Sn in r²SCAN is often half the real one."], "structure": {"cell": {"a": 8.324, "c": 4.835}, "sites": [["In", "6c", 0.0871, 0.351, 0], ["P", "2b", "1/3", "2/3", 0.5107], ["O", "2b", "1/3", "2/3", 0.1896], ["O", "6c", 0.1319, 0.5513, 0.6177]], "relaxed_in": "r²SCAN", "starting_structure": "a calculated one, made by putting other elements into a structure from the Materials Project or the Crystallography Open Database and relaxing it with the learned potential PET-OMat"}, "values": {"refractive_index_at_long_wavelengths": 2.58, "electronic_permittivity": 6.67, "refractive_index_at_589_nm": 3.38, "refractive_index_at_589_nm_by_polarisation": {"across c": 2.81, "along c": 4.29}, "birefringence_at_long_wavelengths": 0.434, "birefringence_at_589_nm": 1.479, "abbe_number": null, "onset_of_direct_absorption_at_1_per_μm_eV": 2.21, "onset_above_band_gap_eV": 1.03, "onset_of_direct_absorption_at_10_per_μm_eV": 2.25, "direct_absorption_at_589_nm_per_μm": 0, "efficiency_of_an_ideal_solar_cell_0.5_μm_thick_by_direct_absorption_percent": 8.2}, "ground_state": {"method": "r²SCAN", "program": "dft", "energy_above_hull_meV_per_atom": 51, "magnetic_order": "none"}, "notes_on_the_results": {"notes": ["Every transition is moved up by 0.24 eV, which makes the least direct gap 2.20 eV, as in HSE06. The band gap in HSE06 is 1.18 eV, and without phonons nothing is absorbed between the two.", "The transition across r²SCAN's least direct gap, at Γ, is forbidden or nearly so: its Kane energy 2|p|²/m is under 0.01 eV. The first transition at that point whose mean Kane energy is 1 eV or more lies 0.58 eV higher. But absorption is strong just above that gap, so the transition across the least direct gap doesn't describe the edge.", "The polarisations' onsets lie close together: their spread, from where one reaches 1 per μm to where all do, is 0.04 eV.", "Up to 9 eV, the mean ε₂, smoothed, has peaks of 7.1 at 2.4 eV, 11 at 3.3 eV and 3.1 at 6.9 eV.", "The mean index doesn't rise from 656 nm to 486, where it is 3.06 and 3.02, so it has no Abbe number.", "Sunlight (AM1.5G) offers 40.8 mA/cm² above the band gap of 1.18 eV, of which a film 500 nm thick on a mirror, with no reflection at its front, absorbs 10.5 by direct transitions. With only the radiative loss of a perfect absorber with that gap, a film's efficiency would be 8.2%. With so indirect a gap a real film also absorbs with a phonon's help, as silicon does, and could be far more efficient."]}, "run_times": {"this_property": ["HSE06 single point with band energies (16 atoms, 96 k-points, bands at 6 k-points): 1.7 min on 16 vCPUs (AMD EPYC).", "r²SCAN single point with independent-particle optics, 2 runs (16 atoms, 200 k-points): 36 s (1 k-point for the optics, 25 empty bands) and 25 min (58 empty bands) on 4 vCPUs.", "Together these used 2.2 vCPU-hours."]}}